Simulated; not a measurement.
{"formula": "Pd9AlSn2", "space_group": "P4/mmm", "property": "Bader charges", "method": {"name": "r²SCAN, with Bader's analysis of the density", "program": "our DFT code", "known_error": "In our tests on over 100 crystals, our DFT code's and VASP's mean charges of an element differed by 0.01 e in the median, and by about 0.3 e at most, in perchlorates, where our DFT code's match a calculation with all the electrons."}, "notes": ["Sites are numbered by element in the order of the structure's list, and are given only where an element's atoms differ by 0.05 e or more.", "A Bader charge is not an oxidation state: in a salt it's usually smaller, and in an alloy it also counts how the atoms share the space.", "Our own script averages the atoms' charges, and gives any maximum of the density on a bond between two like atoms of a non-metal or metalloid to those atoms.", "Electrons between the atoms, as in an electride, count as an atom's unless the density has a maximum there.", "The values leave out spin–orbit coupling."], "values": {"mean_charges_e": {"Pd": -0.39, "Al": 1.72, "Sn": 0.88}, "charges_of_unlike_sites_e": {"Pd1": -0.45, "Pd2": -0.28, "Pd3": -0.31, "Pd4": -0.46}, "mean_basin_volumes_Å3": {"Pd": 16.4, "Al": 7.5, "Sn": 15.4}}, "structure": {"cell": {"a": 3.967, "c": 11.836}, "sites": [["Pd", "1a", 0, 0, 0], ["Pd", "2e", 0, 0.5, 0.5], ["Pd", "2g", 0, 0, 0.3299], ["Pd", "4i", 0, 0.5, 0.158], ["Al", "1c", 0.5, 0.5, 0], ["Sn", "2h", 0.5, 0.5, 0.3282]], "relaxed_in": "r²SCAN", "starting_structure": "a calculated one from the Alexandria database"}, "ground_state": {"method": "r²SCAN", "program": "our DFT code", "energy_above_hull_meV_per_atom": 23, "magnetic_order": "none"}, "run_times": {"this_property": ["Our DFT code, r²SCAN single point with Bader charges (12 atoms, 486 k-points): 36 s on 4 vCPUs (Intel Xeon)."]}}